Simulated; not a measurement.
{"formula": "C12H8Br2S", "space_group": "Pc", "property": "electric field gradients and quadrupole couplings", "method": {"name": "r²SCAN+rVV10", "program": "dft", "known_error": "In our tests on 74 crystals, 83 quadrupole couplings of various elements lay typically 10% from the measured ones, and within 25% four times in five, though small ones can be far off."}, "notes": ["The gradients are for atoms at rest. Vzz is the tensor's principal value of largest size. A coupling is the size of eQVzz/h, for the isotope's tabulated quadrupole moment Q (Stone, IAEA, INDC(NDS)-0833, 2021). A site's number counts its element's sites in the structure's order.", "Our tests had no ²H. Where water or a CH₃, NH₃ or NH₄ group turns, a measured coupling is an average, and can be far smaller.", "The remaining notes are on the crystal's structure and ground state.", "In a crystal of molecules, the gap in r²SCAN+rVV10 was typically 35 to 45% narrower than by G₀W₀ in our tests."], "values": {"sites": {"C1": {"Vzz_1e21_V_per_m2": 2.88, "asymmetry": 0.18}, "C2": {"Vzz_1e21_V_per_m2": 2.81, "asymmetry": 0.24}, "C3": {"Vzz_1e21_V_per_m2": 2.9, "asymmetry": 0.18}, "C4": {"Vzz_1e21_V_per_m2": 3.06, "asymmetry": 0.18}, "C5": {"Vzz_1e21_V_per_m2": 1.67, "asymmetry": 0.34}, "C6": {"Vzz_1e21_V_per_m2": 2.98, "asymmetry": 0.14}, "C7": {"Vzz_1e21_V_per_m2": 2.24, "asymmetry": 0.68}, "C8": {"Vzz_1e21_V_per_m2": 1.54, "asymmetry": 0.31}, "C9": {"Vzz_1e21_V_per_m2": 2.77, "asymmetry": 0.17}, "C10": {"Vzz_1e21_V_per_m2": 2.95, "asymmetry": 0.17}, "C11": {"Vzz_1e21_V_per_m2": 2.74, "asymmetry": 0.41}, "C12": {"Vzz_1e21_V_per_m2": 2.75, "asymmetry": 0.3}, "H1": {"Vzz_1e21_V_per_m2": 2.89, "asymmetry": 0.06, "isotope": "2H", "quadrupole_coupling_size_MHz": 0.2, "highest_NQR_line_MHz": 0.153}, "H2": {"Vzz_1e21_V_per_m2": 2.85, "asymmetry": 0.07, "isotope": "2H", "quadrupole_coupling_size_MHz": 0.197, "highest_NQR_line_MHz": 0.151}, "H3": {"Vzz_1e21_V_per_m2": 2.91, "asymmetry": 0.07, "isotope": "2H", "quadrupole_coupling_size_MHz": 0.201, "highest_NQR_line_MHz": 0.154}, "H4": {"Vzz_1e21_V_per_m2": 2.85, "asymmetry": 0.08, "isotope": "2H", "quadrupole_coupling_size_MHz": 0.197, "highest_NQR_line_MHz": 0.152}, "H5": {"Vzz_1e21_V_per_m2": 2.92, "asymmetry": 0.07, "isotope": "2H", "quadrupole_coupling_size_MHz": 0.202, "highest_NQR_line_MHz": 0.155}, "H6": {"Vzz_1e21_V_per_m2": 2.88, "asymmetry": 0.06, "isotope": "2H", "quadrupole_coupling_size_MHz": 0.199, "highest_NQR_line_MHz": 0.152}, "H7": {"Vzz_1e21_V_per_m2": 2.94, "asymmetry": 0.08, "isotope": "2H", "quadrupole_coupling_size_MHz": 0.203, "highest_NQR_line_MHz": 0.156}, "H8": {"Vzz_1e21_V_per_m2": 2.83, "asymmetry": 0.09, "isotope": "2H", "quadrupole_coupling_size_MHz": 0.196, "highest_NQR_line_MHz": 0.151}, "S": {"Vzz_1e21_V_per_m2": 18.3, "asymmetry": 0.7, "isotope": "33S", "quadrupole_coupling_size_MHz": 30.7, "highest_NQR_line_MHz": 16.6}, "Br1": {"Vzz_1e21_V_per_m2": 79.6, "asymmetry": 0.04, "Vzz_axis": "towards a neighbouring C", "isotope": "79Br", "quadrupole_coupling_size_MHz": 594, "highest_NQR_line_MHz": 297}, "Br2": {"Vzz_1e21_V_per_m2": 79.8, "asymmetry": 0.04, "Vzz_axis": "towards a neighbouring C", "isotope": "79Br", "quadrupole_coupling_size_MHz": 596, "highest_NQR_line_MHz": 298}}}, "structure": {"cell": {"a": 3.893, "b": 14.541, "c": 9.849, "beta": 96.4}, "sites": [["C", "2a", 0, 0.0071, 0], ["C", "2a", 0.0744, 0.155, 0.4647], ["C", "2a", 0.1368, 0.0772, 0.5451], ["C", "2a", 0.3578, 0.3356, 0.9381], ["C", "2a", 0.5432, 0.3281, 0.0657], ["C", "2a", 0.5586, 0.4856, 0.0248], ["C", "2a", 0.6081, 0.2428, 0.1386], ["C", "2a", 0.6582, 0.417, 0.1145], ["C", "2a", 0.7277, 0.0653, 0.2958], ["C", "2a", 0.7945, 0.0125, 0.8752], ["C", "2a", 0.8103, 0.2341, 0.2582], ["C", "2a", 0.8696, 0.1506, 0.3382], ["H", "2a", 0.0494, 0.0685, 0.0616], ["H", "2a", 0.1877, 0.2205, 0.4988], ["H", "2a", 0.2976, 0.0821, 0.6421], ["H", "2a", 0.4774, 0.183, 0.0912], ["H", "2a", 0.5641, 0.0597, 0.1999], ["H", "2a", 0.6826, 0.078, 0.841], ["H", "2a", 0.8096, 0.429, 0.2117], ["H", "2a", 0.9431, 0.2946, 0.3027], ["S", "2a", 0.325, 0.4463, 0.8774], ["Br", "2a", 0.1606, 0.2396, 0.8298], ["Br", "2a", 0.6646, 0.3895, 0.5454]], "relaxed_in": "r²SCAN+rVV10", "starting_structure": "a measured one from the Crystallography Open Database"}, "ground_state": {"method": "r²SCAN+rVV10", "program": "dft", "energy_above_hull_meV_per_atom": 215, "magnetic_order": "none"}, "notes_on_the_results": {"notes": ["By Löwdin's projections, Br1's p orbital along the axis of Vzz holds 1.16 electrons, and the two across it 1.93 each on average; Br2's p orbital along the axis of Vzz holds 1.16 electrons, and the two across it 1.94 each on average. These counts move charge from anions to cations, so they compare only between sites with like neighbours, and to about 0.03 electron. In our tests such counts followed large changes of a gradient, but not always those of about 10%."]}, "run_times": {"this_property": ["r²SCAN+rVV10 single point with electric field gradients (46 atoms, 80 k-points): 32 s on 16 vCPUs (AMD EPYC).", "r²SCAN+rVV10 single point (46 atoms, 80 k-points): 53 s on 16 vCPUs (AMD EPYC).", "Together these used 23 vCPU-minutes."]}}